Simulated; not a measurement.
{"formula": "SrCa3Ag4", "space_group": "Pmm2", "property": "optical response and colour of a metal", "method": {"name": "r²SCAN", "program": "dft", "known_error": "In our tests on 21 metals, its reflectance near 633 nm missed the measured one by 4 percentage points in the median, but by 19 to 28 in copper, TiN and AuAl₂, and in an earlier test by 38 in VN."}, "notes": ["The spectrum is that of independent particles, without local fields or spin–orbit coupling. The free electrons' damping isn't calculated, but taken as 0.1 eV. The transitions between bands are smeared by 0.1 eV, and their lifetimes, which would smooth peaks and dips, are left out.", "A reflectance is a flat surface's at normal incidence, and the colour is that of its mirror reflection in daylight. They and ε are means over polarisations. The film is free-standing and has that mean ε, and the sunlight is AM1.5G. The sphere is far smaller than the wavelength, and a value for a range is a mean over photon energy.", "r²SCAN puts the filled d bands of Ag too high, so any transitions from them begin too low, in a true metal by some tenths of an eV.", "The lowest plasmon is taken as the first energy at which ε₁ rises through zero with an ε₂ under 2, or under 5 if that zero is sharp. The strongest peak of energy loss can lie far higher. Over 8 eV ε₁ often grazes zero, so the plasmon can be many eV wide, and another zero could have counted. Its energy hasn't been tested against measurement."], "values": {"unscreened_plasma_energy_of_free_electrons_eV": 4.29, "least_unscreened_plasma_energy_over_polarisations_eV": 3.74, "polarisation_of_plasmon_and_onset": "along b", "lowest_plasmon_eV": 8.21, "interband_onset_eV": null, "reflectance_percent": {"450 nm": 65, "550 nm": 67, "633 nm": 69, "650 nm": 69}, "permittivity_at_633_nm": {"ε1": -10, "ε2": 9.5}, "interband_ε2": {"0.5 eV": 46, "0.75 eV": 43, "1 eV": 24, "1.25 eV": 16, "1.5 eV": 12, "2 eV": 8.7, "3 eV": 3.0, "5 eV": 2.5}, "plasmonic_quality_−ε1/ε2_at_633_nm": 1.1, "colour_CIELAB": {"L*": 85, "a*": 1, "b*": 1, "C*": 2}, "sunlight_absorbed_by_an_opaque_piece_percent": 30, "daylight_through_a_10_nm_film_percent": 44, "width_of_hyperbolic_range_eV": 0.0, "absorption_of_a_small_sphere_in_water_um2_per_um3": {"400 to 700 nm": 43, "700 to 1350 nm": 6.2}, "mean_interband_ε2_from_800_to_2500_nm": 27}, "structure": {"cell": {"a": 4.178, "b": 4.676, "c": 11.474}, "sites": [["Sr", "1a", 0, 0, 0], ["Ca", "1b", 0, 0.5, 0.2919], ["Ca", "1c", 0.5, 0, 0.5037], ["Ca", "1d", 0.5, 0.5, 0.7757], ["Ag", "1a", 0, 0, 0.7104], ["Ag", "1b", 0, 0.5, 0.5686], ["Ag", "1c", 0.5, 0, 0.2255], ["Ag", "1d", 0.5, 0.5, 0.0811]], "relaxed_in": "r²SCAN", "starting_structure": "a calculated one from the Materials Project"}, "ground_state": {"method": "r²SCAN", "program": "dft", "energy_above_hull_meV_per_atom": 9, "magnetic_order": "none"}, "notes_on_the_results": {"notes": ["The free electrons' plasma energy is 4.29 eV (4.0 along a, 5.1 along b and 3.7 along c). The plasmon is given for light polarised along b, where the crystal conducts best. That polarisation's ε₁ first rises through zero at 4.35 eV, but with an ε₂ of 2.3 that is too damped to count as a plasmon. With such a loss a zero counts only if its width is under a fifth of its energy, and this one's width is 2.02 eV. The lowest zero that is sharp, or has little loss, is the plasmon at 8.21 eV. By axis, the lowest plasmons are: 4.06 eV along a, none under 8 eV (a zero at 4.35 eV is too damped) along b and 4.40 eV along c.", "Up to 8 eV, the mean ε₂ of the transitions between bands has a local peak of 3.5 at 5.9 eV. For light polarised along b, the ε₂ of the transitions between bands is already over 1 at 0.3 eV, the lowest energy that is looked at, so no onset is given. A clear window, in which it stays under 1 just above the plasmon, is looked for only where the plasmon lies under 5 eV.", "At 633 nm, depending on the polarisation, it reflects 66% along a, 70% along b and 71% along c, a contrast of 5 points.", "Between 0.5 and 5 eV, a small sphere of it in water absorbs with its most prominent peak at 3.28 eV, where its cross-section for each volume is 144 μm² per μm³ and ε is −3.1 + 2.1i for the polarisation that absorbs most. The sphere's plasmon needs ε₁ near −3.5 and a small ε₂.", "From 5.70 eV to 6.29 eV, ε₁ is negative for one polarisation and positive for another, and that is the widest of several such stretches. But to count as hyperbolic it has to be larger in size than ε₂ in both, and no such range is 0.05 eV wide. Within that stretch it comes nearest at 5.99 eV, where ε is 0.76 + 4.0i along a, 0.01 + 3.2i along b and −0.59 + 3.1i along c."]}, "run_times": {"this_property": ["r²SCAN single point with independent-particle optics (8 atoms, 288 k-points, 144-point k-mesh for the optics, 142 bands, k·p interpolation between the k-points): 69 s on 4 vCPUs (AMD EPYC)."]}}